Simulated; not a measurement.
{"formula": "La2AlSi3", "space_group": "Imm2", "property": "optical response and colour of a metal", "method": {"name": "r²SCAN", "program": "dft", "known_error": "In our tests on 21 metals, its reflectance near 633 nm missed the measured one by 4 percentage points in the median, but by 19 to 28 in copper, TiN and AuAl₂, and in an earlier test by 38 in VN."}, "notes": ["The spectrum is that of independent particles, without local fields or spin–orbit coupling. The free electrons' damping isn't calculated, but taken as 0.1 eV. The transitions between bands are smeared by 0.1 eV, and their lifetimes, which would smooth peaks and dips, are left out.", "A reflectance is a flat surface's at normal incidence, and the colour is that of its mirror reflection in daylight. They and ε are means over polarisations. The film is free-standing and has that mean ε, and the sunlight is AM1.5G. The sphere is far smaller than the wavelength, and a value for a range is a mean over photon energy. The dip is the lowest clear local minimum from 390 to 750 nm, and its place is only rough.", "r²SCAN misplaces the f levels of La, so the transitions from or to them are unreliable.", "The lowest plasmon is taken as the first energy at which ε₁ rises through zero with an ε₂ under 2, or under 5 if that zero is sharp. The strongest peak of energy loss can lie far higher. Over 8 eV ε₁ often grazes zero, so the plasmon can be many eV wide, and another zero could have counted. Its energy hasn't been tested against measurement."], "structure": {"cell": {"a": 4.357, "b": 4.364, "c": 14.148}, "sites": [["La", "2a", 0, 0, 0], ["La", "2b", 0, 0.5, 0.2414], ["Al", "2a", 0, 0, 0.4118], ["Si", "2a", 0, 0, 0.5835], ["Si", "2b", 0, 0.5, 0.6605], ["Si", "2b", 0, 0.5, 0.8268]], "relaxed_in": "r²SCAN", "starting_structure": "a calculated one from the Alexandria database"}, "values": {"unscreened_plasma_energy_of_free_electrons_eV": 3.92, "least_unscreened_plasma_energy_over_polarisations_eV": 3.46, "polarisation_of_plasmon_and_onset": "along b", "lowest_plasmon_eV": 14.08, "interband_onset_eV": null, "reflectance_percent": {"450 nm": 44, "550 nm": 49, "633 nm": 52, "650 nm": 53}, "permittivity_at_633_nm": {"ε1": -1.2, "ε2": 17}, "dip_in_reflectance": {"wavelength_nm": 450, "reflectance_percent": 44}, "interband_ε2": {"0.5 eV": 75, "0.75 eV": 37, "1 eV": 31, "1.25 eV": 25, "1.5 eV": 22, "2 eV": 16, "3 eV": 15, "5 eV": 8.2}, "plasmonic_quality_−ε1/ε2_at_633_nm": 0.07, "colour_CIELAB": {"L*": 76, "a*": 2, "b*": 5, "C*": 5}, "sunlight_absorbed_by_an_opaque_piece_percent": 43, "daylight_through_a_10_nm_film_percent": 30, "width_of_hyperbolic_range_eV": 0.0, "absorption_of_a_small_sphere_in_water_um2_per_um3": {"400 to 700 nm": 16, "700 to 1350 nm": 6.0}, "mean_interband_ε2_from_800_to_2500_nm": 34}, "ground_state": {"method": "r²SCAN", "program": "dft", "energy_above_hull_meV_per_atom": 2, "magnetic_order": "none"}, "notes_on_the_results": {"notes": ["The free electrons' plasma energy is 3.92 eV (3.5 along a, 4.7 along b and 3.5 along c). The plasmon is given for light polarised along b, where the crystal conducts best. With the transitions between bands, the lowest plasmon lies at 14.08 eV, where that polarisation's ε₁ rises through zero and ε₂, with the free electrons' part, is 0.20.", "Up to 8 eV, the mean ε₂ of the transitions between bands has a local peak of 16 at 3.1 eV. For light polarised along b, the ε₂ of the transitions between bands is already over 1 at 0.3 eV, the lowest energy that is looked at, so no onset is given. A clear window, in which it stays under 1 just above the plasmon, is looked for only where the plasmon lies under 5 eV.", "At 633 nm, by axis, ε is −0.11 + 16i along a, −4.5 + 18i along b and 1.1 + 17i along c. Depending on the polarisation, it reflects 51% along a, 57% along b and 50% along c, a contrast of 8 points by the unrounded values.", "The absorption of a small sphere of it in water has no strong, clear peak between 0.5 and 5 eV, but rises to 62 μm² per μm³ by 5 eV. The sphere's plasmon needs ε₁ near −3.5 and a small ε₂.", "From 1.77 eV to 3.78 eV, ε₁ is negative for one polarisation and positive for another. But to count as hyperbolic it has to be larger in size than ε₂ in both, and no such range is 0.05 eV wide. Within that stretch it comes nearest at 3.31 eV, where ε is 3.6 + 14i along a, −1.6 + 12i along b and −4.5 + 17i along c."]}, "run_times": {"this_property": ["r²SCAN single point with independent-particle optics (6 atoms, 480 k-points, 63 empty bands, k·p interpolation between the k-points): 16 min on 4 vCPUs (AMD EPYC)."]}}